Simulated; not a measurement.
{"formula": "Ba2SrTe3", "space_group": "Immm", "property": "electronic permittivity and Born charges", "method": {"name": "HSE06 perturbation theory, with the ions held, on the structure from r²SCAN+rVV10", "program": "dft", "known_error": "In our tests of HSE06 on 19 crystals without moments, the electronic permittivity was typically 2% from the measured one, and at worst 35% too low."}, "notes": ["The indices and the reflectance, at normal incidence, hold well below the gap and above the vibrations, and the polarisability is by Clausius and Mossotti's relation. A single permittivity is a mean over directions, and the single index and the reflectance follow from the mean electronic permittivity. The principal indices are listed lowest first, and the birefringence is their spread.", "Tensors have x along a and y in the plane of a and b, and a Born tensor is that of the atom at its site's listed position, with a row for each direction of the field. An element's sites are numbered in the structure's order.", "The structure's stability wasn't tested in HSE06.", "The values leave out spin–orbit coupling.", "The remaining notes are on the crystal's structure and ground state.", "The gap in r²SCAN+rVV10 is typically 20 to 30% too narrow, by our tests.", "With spin–orbit coupling a gap in r²SCAN+rVV10 is usually too narrow, so it needn't be nearer the real one than the gap without."], "caution": "Some of these results are doubtful; see the notes after them.", "structure": {"cell": {"a": 4.873, "b": 6.917, "c": 14.644}, "sites": [["Ba", "4i", 0, 0, 0.3322], ["Sr", "2a", 0, 0, 0], ["Te", "2d", 0.5, 0, 0.5], ["Te", "4j", 0.5, 0, 0.1593]], "relaxed_in": "r²SCAN+rVV10", "starting_structure": "a calculated one from the Alexandria database"}, "values": {"electronic_permittivity": 5.28, "refractive_index": 2.3, "principal_refractive_indices": [2.295, 2.298, 2.298], "birefringence": 0.003, "reflectance_below_the_gap": 0.155, "electronic_polarisability_Å3_per_formula_unit": 34.6, "electronic_permittivity_tensor": [[5.27, 0, 0], [0, 5.28, 0], [0, 0, 5.28]], "born_charges_e": [{"site": "Ba", "mean": 2.52, "tensor": [[2.49, 0, 0], [0, 2.52, 0], [0, 0, 2.55]]}, {"site": "Sr", "mean": 2.39, "tensor": [[2.45, 0, 0], [0, 2.37, 0], [0, 0, 2.33]]}, {"site": "Te1", "mean": -2.48, "tensor": [[-2.49, 0, 0], [0, -2.42, 0], [0, 0, -2.53]]}, {"site": "Te2", "mean": -2.47, "tensor": [[-2.47, 0, 0], [0, -2.5, 0], [0, 0, -2.45]]}]}, "ground_state": {"method": "r²SCAN+rVV10", "program": "dft", "energy_above_hull_meV_per_atom": 11, "magnetic_order": "none"}, "notes_on_the_results": {"notes": ["Those differ slightly, which adds to the error of any difference between the runs, and can by itself fail a check.", "The field's k-mesh was a little too coarse. So HSE06's response is corrected by two thirds of the change that r²SCAN shows from that mesh to a converged one, since HSE06's electronic permittivity changed by about that share in our tests. Uncorrected, the mean electronic permittivity is 5.17."]}, "run_times": {"this_property": ["HSE06 single point (6 atoms, 24 k-points): 5 s on 16 vCPUs (AMD EPYC).", "HSE06 DFPT permittivity and Born charges with their ground state (6 atoms, 24 k-points): 9.1 min on 16 vCPUs (AMD EPYC).", "r²SCAN DFPT permittivity and Born charges with their ground state (6 atoms, 24 k-points): 1.9 min on 4 vCPUs (Intel Xeon).", "r²SCAN DFPT permittivity and Born charges with their ground state (6 atoms, 64 k-points, further k-points of its own for the field's response): 17 s on 16 vCPUs (AMD EPYC).", "Together these used 2.7 vCPU-hours."]}}